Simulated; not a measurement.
{"formula": "PdGa", "space_group": "P2_13", "property": "sound speeds, the Debye temperature, and rough estimates of the thermal conductivity", "method": {"name": "Christoffel's equation for sound, starting from the crystal as relaxed in RPBE", "program": "dft", "run_in": "RPBE", "by_quantity": ["Debye temperature, longitudinal speed of sound, transverse speed of sound: RPBE, from the elastic constants"], "in_general": "The elastic constants, from strained cells in the ground state's own method, give the speeds and the Debye temperature. Cahill's model gives the conductivity of a glass, and Slack's formula a rough one for the crystal, with no scattering calculated and the anharmonicity guessed from Poisson's ratio. In our test on 51 measured crystals, with r²SCAN's elastic constants, Slack's was typically off by a factor of 2.6, either way. The ground state's own program gives the stresses. Our own scripts fit the elastic constants to them, and apply the published formulas."}, "values": {"longitudinal_sound_speed_of_a_polycrystal_in_km/s": 4.36, "shear_sound_speed_of_a_polycrystal_in_km/s": 2.25, "Debye_mean_of_the_sound_speeds_in_km/s": 2.51, "highest_sound_speed_in_any_direction_in_km/s": 4.39, "lowest_sound_speed_in_any_direction_in_km/s": 2.22, "acoustic_impedance_of_a_polycrystal_in_MRayl": 40.7, "Debye_temperature_from_the_elastic_constants_in_K": 299, "least_lattice_thermal_conductivity_at_300_K_by_Cahill's_model_in_W/(m_K)": 0.73, "lattice_thermal_conductivity_at_300_K_by_Slack's_formula_in_W/(m_K)": null}, "structure": {"cell": {"a": 5.006}, "sites": [["Pd", "4a", 0.3596, 0.3596, 0.3596], ["Ga", "4a", 0.6573, 0.6573, 0.6573]], "relaxed_in": "RPBE", "starting_structure": "a measured one from the Crystallography Open Database"}, "notes_on_the_results": {"notes": ["Sound, from the elastic constants by the DFT code's RPBE: in a polycrystal 4.36 km/s lengthwise and 2.25 in shear, from a bulk modulus of 115 GPa, a shear modulus of 47.0 GPa and a density of 9.32 g/cm³. Its acoustic impedance is 40.7 MRayl.", "The three waves' speeds in km/s are 4.39, 2.22 and 2.22 along a. Over all directions they range from 2.22 to 4.39.", "Debye temperature: 299 K, from a mean speed of 2.51 km/s, which is over the single crystal's directions and weights the slowest waves most.", "Cahill's model gives 0.73 W/(m K) at 300 K for the conductivity that its lattice would have as a glass, which is roughly the least that it could have.", "In RPBE it is a metal, whose electrons carry and scatter heat, so Slack's estimate is left out."]}, "run_times": {"this_calculation": ["RPBE relaxation in a fixed cell for the elastic constants, 2 runs (8 atoms, 14×14×14 k-mesh, 4 steps): 1.7 to 2.0 min each on 16 vCPUs (AMD EPYC)."]}}